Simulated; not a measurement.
{"formula": "CuGa2S4", "space_group": "P-42m", "property": "surface energy and work function", "of": {"face": "(1 1 1)", "terminations": ["CuGa2, with 3 S at 0.73 Å beneath it as cut", "S, with 3 S at 0.09 Å beneath it as cut"]}, "method": {"name": "r²SCAN on a slab", "program": "dft", "known_error": "In our r²SCAN tests on four faces of Fe and Ni, work functions were 0.25 to 1.0 eV too low, and Fe's mean surface energy matched measurement; other magnets' are untested."}, "notes": ["The slab was started in the crystal's magnetic order, and no other was tried at the face.", "The surface stress is rough: in our test on one face of a metal, it went from 0.8 to 1.9 N/m with the mesh and the thickness.", "The cut breaks 4.2 Ga–S (2.28 Å) and 2.1 Cu–S (2.29 Å) bonds per nm², for the two new faces together.", "The slab's two sides differ, so its energy and stress are their means, and any pair of numbers is in the order of the terminations.", "The slab is bare and stoichiometric. A learned potential (PET-OMat) chose its cut and starting positions, from which r²SCAN relaxed it, with its middle held. A reconstruction may have been missed, and no other thickness was tried."], "caution": "Some of these results are doubtful; see the notes after them.", "values": {"mean_surface_energy_J_per_m2": 0.38, "work_function_eV": [5.04, 6.04], "mean_tensile_surface_stress_averaged_over_directions_N_per_m": 0.0, "outer_atoms_move_out_from_slab_middle_A": [{"Cu": -0.54, "Ga": -0.88}, {"S": 0.18}]}, "structure": {"cell": {"a": 5.086, "c": 5.487}, "sites": [["Cu", "1a", 0, 0, 0], ["Ga", "2f", 0.5, 0, 0.5], ["S", "4n", 0.2578, 0.2578, 0.2439]], "relaxed_in": "r²SCAN", "starting_structure": "a calculated one from the Alexandria database", "slab": {"atoms": 56, "thickness_A": 12.0, "surface_cell": {"a": 7.19, "b": 13.12, "gamma": 90.0}}}, "ground_state": {"method": "r²SCAN", "program": "dft", "energy_above_hull_meV_per_atom": 65, "magnetic_order": "antiferromagnetic"}, "notes_on_the_results": {"notes": ["Relaxing forms new S–S bonds of 2.05 Å.", "The atoms of so soft a crystal can stay where the learned potential left them, with forces under the limit, so the outer atoms' moves are unsure.", "The remaining notes are on the crystal's structure and ground state.", "DFT often gives a metal weak moments that the real one lacks, so this one's may not be real."]}, "run_times": {"this_property": ["The learned potential PET-OMat, first guess at the structure, which DFT may not use (14 atoms): 9 s on 4 vCPUs (AMD EPYC).", "The learned potential PET-OMat, screening and relaxations of candidate slabs, 5 runs: from 49 s (at most 96 atoms, 1 face) to 6.3 min (at most 96 atoms, 12 faces) on 16 vCPUs (AMD EPYC), summing to 12 min.", "r²SCAN relaxation in a fixed cell, 4 runs (spin-polarised, cell with vacuum): from 1.7 min (28 atoms, 32 k-points, 5 steps) to 5.5 min (84 atoms, 16 k-points, 9 steps) on 16 vCPUs, summing to 13 min.", "r²SCAN single point, 7 runs (spin-polarised): from 71 s (28 atoms, 390 k-points) to 8.6 min (56 atoms, 40 k-points, cell with vacuum) on 16 vCPUs (Intel Xeon), summing to 27 min.", "Together these used 14 vCPU-hours.", "These runs were for 4 cuts of its faces together."]}}